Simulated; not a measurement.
{"formula": "Ag2HgSiTeSe3", "space_group": "Cm", "property": "dielectric response", "method": {"name": "r²SCAN perturbation theory for the field, and r²SCAN+rVV10 finite displacements for the vibrations, at 0 K", "program": "dft", "known_error": "In our tests against measurements, in r²SCAN, electronic permittivities over 5, in transition metals' compounds, were typically 16% too high (12 crystals)."}, "notes": ["The indices and the reflectance, at normal incidence, hold well below the gap and above the vibrations, and the polarisability is by Clausius and Mossotti's relation. A single permittivity is a mean over directions, and the single index and the reflectance follow from the mean electronic permittivity. The principal indices are listed lowest first, and the birefringence is their spread.", "Tensors have x along a and y in the plane of a and b, and a Born tensor is that of the atom at its site's listed position, with a row for each direction of the field. An element's sites are numbered in the structure's order.", "The listed frequencies are harmonic, at Γ and transverse, with each degenerate set given once. Stability away from Γ wasn't calculated.", "The values leave out spin–orbit coupling.", "The remaining notes are on the crystal's structure and ground state.", "r²SCAN+rVV10 puts Cu's and Ag's filled d levels too high, so such a compound's gap is typically 0.6 to 1.1 eV too narrow, and can close."], "caution": "Some of these results are doubtful; see the notes after them.", "values": {"static_permittivity": null, "electronic_permittivity": 9.49, "ionic_permittivity": null, "refractive_index": 3.08, "principal_refractive_indices": [2.996, 3.119, 3.128], "birefringence": 0.132, "reflectance_below_the_gap": 0.26, "electronic_polarisability_Å3_per_formula_unit": 37.3, "static_permittivity_tensor": null, "electronic_permittivity_tensor": [[9.77, 0, 0.09], [0, 9.73, 0], [0.09, 0, 8.98]], "born_charges_e": [{"site": "Ag", "mean": 1.18, "tensor": [[1.15, 0.11, -0.08], [-0.11, 1.09, 0.1], [0.09, 0.06, 1.29]]}, {"site": "Hg", "mean": 2.81, "tensor": [[3.2, 0, -0.17], [0, 3.36, 0], [-0.07, 0, 1.87]]}, {"site": "Si", "mean": 2.67, "tensor": [[2.87, 0, 0.11], [0, 2.98, 0], [-0.33, 0, 2.17]]}, {"site": "Te", "mean": -1.46, "tensor": [[-2.18, 0, -0.3], [0, -0.74, 0], [-0.19, 0, -1.45]]}, {"site": "Se1", "mean": -2.11, "tensor": [[-3.46, 0, 0.71], [0, -1.19, 0], [0.28, 0, -1.68]]}, {"site": "Se2", "mean": -2.13, "tensor": [[-1.36, -0.26, -0.1], [-0.03, -3.3, -0.58], [0.07, -0.24, -1.75]]}], "infrared_active_frequencies_cm-1": [6, 24, 36, 42, 55, 60, 97, 105, 114, 130, 143, 146, 157, 160, 161, 178, 185, 202, 346, 372, 414], "permittivity_that_each_adds": null, "other_optical_frequencies_cm-1": [], "highest_polar_longitudinal_frequency_cm-1": 425}, "structure": {"cell": {"a": 8.509, "b": 8.251, "c": 7.282, "beta": 124.3}, "sites": [["Ag", "4b", 0, 0.2202, 0], ["Hg", "2a", 0.4348, 0, 0.4897], ["Si", "2a", 0.9454, 0, 0.4789], ["Te", "2a", 0.3035, 0, 0.7594], ["Se", "2a", 0.828, 0, 0.6915], ["Se", "4b", 0.3619, 0.2784, 0.2511]], "relaxed_in": "r²SCAN+rVV10", "starting_structure": "a calculated one from the Open Quantum Materials Database"}, "ground_state": {"method": "r²SCAN+rVV10", "program": "dft", "energy_above_hull_meV_per_atom": 51, "magnetic_order": "none"}, "notes_on_the_results": {"notes": ["The least direct gap is only 0.36 eV in r²SCAN, whose gaps are usually too narrow, so the electronic permittivity and the figures that follow from it may be too large. In our tests r²SCAN's ε∞ was 7% above measurement in GaAs, but 29% in Cu₂O, whose band edge has d states.", "The static permittivity is too unsure to count as a result. A polar vibration, at 6 cm⁻¹, is too near zero to tell whether the crystal would distort, since for such a vibration a real frequency under 20 cm⁻¹ can't be told from an imaginary one. As calculated, the static permittivity would be 42.0 along b, and from 11.8 to 16.7 in the plane of a and c, with a mean of 23.5. The polar vibrations' mean frequency, weighted by what each adds and taken over inverse squares, is only roughly 7 cm⁻¹.", "The lowest optical vibration's kinetic energy is 45% Hg, 33% Ag and 12% Se, and the highest one's 84% Si and 16% Se.", "With so narrow a gap the electronic permittivity can be far off.", "The remaining notes are on the crystal's structure and ground state.", "The crystal's relaxation moved far from the starting structure."]}, "run_times": {"this_property": ["r²SCAN+rVV10 finite-difference Γ-point phonons with their ground state, 2 runs (8 atoms): 3.6 min (180 k-points) and 15 min (800 k-points) on 16 vCPUs (AMD EPYC).", "r²SCAN DFPT permittivity and Born charges with their ground state (8 atoms, 180 k-points, further k-points of its own for the field's response): 2.0 min on 16 vCPUs (AMD EPYC).", "Together these used 5.4 vCPU-hours."]}}